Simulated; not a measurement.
{"property": "XPS core-level shifts at a defect", "host": "rhombohedral LaAlO₃", "formula": "LaAlO3", "space_group": "R-3c", "defect": "Si on a site of Al", "symbol": "Si_Al(+1)", "charge": 1, "series": ["Core-level shifts of the host's atoms around a guest on a site of Al in rhombohedral LaAlO₃"], "method": "Every value is calculated by DFT, and not measured, in the plane-wave PAW program VASP 6.6.1. The cell has 160 sites, on a lattice from r²SCAN in our DFT code, with one mean-value k-point, a cutoff of 410 eV and the PAW files Al_GW, La, O and Si_GW. The start is the lowest state of this charge in an earlier search of many sites, shapes and spins, in r²SCAN and HSE06. Its relaxation is in the meta-GGA r²SCAN, as a closed shell. That state's bonds, charges and core levels are used to choose at most three atoms, within 5.5 Å of the defect. On that structure, r²SCAN, the screened hybrid HSE06 and the GGA PBEsol give each one's binding energy as the difference of two total energies (ΔSCF), without and with a whole core hole. Its electron leaves the cell, the valence electrons relax, and the atoms and the other core electrons are held. The hole has no spin, and there is no spin–orbit coupling. Such an energy holds a constant of the PAW file, so only its shift is given, from a reference in the same supercell. Our own code aligns each cell with the perfect one by its far atoms' core levels, and takes out the potential of a charged defect's images, as Kumagai and Oba's point charges (Phys. Rev. B 89, 195205) in the crystal's calculated static permittivity. Bader charges are from critic2, with the smooth valence density summed in the whole density's basins, so they can differ from all-electron ones. The warm-ups start from neutral atoms' density, which in a charged cell draws a harmless warning from VASP's mixer (BRMIX).", "definitions": "A positive shift is to a higher binding energy. It's that between two peaks of one sample, with one Fermi level, in the limit of few defects. A defect that moves the Fermi level also moves all the peaks together, which isn't counted. A charged defect's own potential is counted, with no screening by free carriers or by a nearby defect of the other sign. The initial-state part is from the Kohn–Sham core level in the ground state, and the screening part is the rest, which is negative where the electrons screen the hole better than at the reference. The final state is the one that an SCF with a closed shell reached, and there are no satellites, widths or intensities. Few atoms lie beside a dilute defect, so a shift doesn't show that its peak could be seen. A small v is a vacancy.", "lab_check": "This method missed its lab check, whose mark was a mean miss of 25%. On 36 shifts of a host's atom with one or two known bonds changed, r²SCAN's mean miss was 0.63 eV, or 56% of the measured shifts' mean size (59% in HSE06 and 52% in PBEsol). Of the 34 that were measured at 0.3 eV or more, it gave 33 the right sign and 1 almost no shift, but it gave the smaller shift of Si–H in silicon the wrong sign. All are lines of O, C, Si, Ge or As, so no metal's line was checked, and none was measured at a lone defect in a bulk crystal. They are of the same bond at a surface, at an interface or in a film, where its strain, screening and charge differ. Our shift was too large in 13 of the 14 where our defect was charged (mostly O–H), and too small in 15 of the 22 where it was neutral. On 6 shifts between two forms of a guest, mostly in heavily doped or implanted samples, r²SCAN's mean miss was 2.55 eV (89%), with every sign right. Most of that miss is from two shifts in SiO₂ between forms of opposite charge, which it made about 2.5 times too large.", "known_error": "In our tests in r²SCAN, a cell about twice as large moved 35 shifts at 16 charged defects by a mean 0.02 eV (1.5% of their mean size) and at most 0.08, and 12 shifts at 6 neutral ones by a mean 0.04 eV (6%) and at most 0.15, at a deep defect in silicon. A cutoff of 600 eV with harder PAW files for the light elements moved 20 shifts by a mean 0.01 eV (0.7%). Like atoms' core levels in the perfect cells differ by up to 0.04 eV, and mostly by under 0.01, so a shift of under 0.1 eV means little. Searching 61 defects again, with three times the random moves, found a lower state at 7 of their 183 stable charges (4%).", "notes": ["Si's own line isn't given, as this defect is the reference for Si's other forms in this crystal.", "In our tests on a few gas molecules, the frozen core of this PAW file for Al put two Al 2p shifts a mean 0.15 eV (12%) off all-electron ΔSCF's in PySCF."], "lines": [{"line": "O 1s", "atom": "O6", "which": "the O whose bonds the defect changes most, or one of several such, which is on or near a site of its own, 1.8 Å from the nearest part of the defect", "neighbours_in_r²SCAN": "1 Si at 1.81 Å, 1 Al at 2.00 Å and 4 La at 2.54 to 2.86 Å", "Bader_charge_in_r²SCAN_e": -1.56, "against": "the line of O in the perfect crystal", "shift_eV": {"r²SCAN": 0.48, "HSE06": 0.48, "PBEsol": 0.46}, "agreement_between_methods": "The three methods agree on the sign. They span 0.02 eV, or 4% of their mean size.", "parts_in_r²SCAN_eV": {"initial_state": 0.48, "screening": 0.0}, "alignment_and_images_included_in_r²SCAN_eV": 0.12, "reference_sites_in_r²SCAN": [{"neighbours": "2 Al at 1.90 Å and 4 La at 2.52 to 2.85 Å", "Bader_charge_e": -1.55}]}, {"line": "Al 2p", "atom": "Al18", "which": "of the Al at and around the defect, the one with the largest initial-state shift, which is on or near a site of its own, 3.8 Å from the nearest part of the defect", "neighbours_in_r²SCAN": "6 O at 1.89 to 2.00 Å", "Bader_charge_in_r²SCAN_e": 2.52, "against": "the line of Al in the perfect crystal", "shift_eV": {"r²SCAN": 0.26, "HSE06": 0.26, "PBEsol": 0.25}, "agreement_between_methods": "The three methods agree on the sign. They span 0.01 eV, or 4% of their mean size.", "parts_in_r²SCAN_eV": {"initial_state": 0.25, "screening": 0.01}, "alignment_and_images_included_in_r²SCAN_eV": 0.12, "reference_sites_in_r²SCAN": [{"neighbours": "6 O at 1.90 Å", "Bader_charge_e": 2.52}]}], "structure_in_r²SCAN": {"shape": "One Si lies on a 6-fold site of Al, with 6 O at 1.81 Å.", "largest_force_eV_per_Å": 0.03, "triplet_above_the_closed_shell_at_this_structure_and_k_point_eV": 4.63, "nearest_and_most_shifted_atoms": {"columns": "atom, x, y and z (Å from the defect's middle), Bader charge (e), and initial-state shift (eV; Al 2p, La 3d and O 1s) from its own site in the perfect crystal, or for one of the defect's own atoms from its reference", "rows": ["Si1 0.000 0.000 0.000 +3.22 –", "O2 -1.358 -0.603 1.037 -1.56 +0.48", "O3 0.159 1.469 1.050 -1.56 +0.48", "O4 1.196 -0.881 1.040 -1.56 +0.48", "O5 1.359 0.604 -1.037 -1.56 +0.48", "O6 -0.159 -1.469 -1.050 -1.56 +0.48", "O7 -1.196 0.881 -1.040 -1.56 +0.48", "La8 0.000 0.001 3.299 +2.16 +0.04", "La9 0.000 0.000 -3.299 +2.16 +0.05", "La10 2.701 1.557 1.099 +2.16 +0.06", "La11 -2.700 -1.557 -1.100 +2.16 +0.06", "La12 -2.700 1.560 1.099 +2.16 +0.06", "La13 2.700 -1.560 -1.100 +2.16 +0.06", "La14 -0.001 -3.118 1.099 +2.16 +0.06", "La15 0.001 3.118 -1.100 +2.16 +0.06", "Al16 -2.686 -1.557 2.189 +2.52 +0.25", "Al17 0.005 -3.105 -2.190 +2.52 +0.25", "Al18 2.687 1.557 -2.190 +2.52 +0.25"]}, "primitive_cell_Å": ["-2.6844 1.5498 4.3704", "-2.6844 -1.5498 -4.3704", "0.0000 -3.0997 4.3704"], "supercell_matrix": [[-1, 1, -1], [-1, 1, 3], [3, 1, -1]], "nearest_image_Å": 13.1}, "run_times": ["r²SCAN relaxation in VASP, with core levels and a triplet's single point (160 atoms): 1,784 s on 16 vCPUs (AMD EPYC).", "r²SCAN relaxation of the perfect cell in VASP, with core levels (160 atoms): 335 s on 16 vCPUs (Intel Xeon).", "r²SCAN single point in VASP, and its Bader charges in critic2, 2 runs (160 atoms): 338 to 485 s each on 16 vCPUs (AMD EPYC, Intel Xeon).", "r²SCAN single points without a core hole and with each, in VASP, from a semilocal warm-up, 3 runs (160 atoms): 584 to 1,060 s each on 16 vCPUs (AMD EPYC, Intel Xeon).", "HSE06 single point without a core hole, in VASP, from a semilocal warm-up, 2 runs (160 atoms): 1,939 to 2,598 s each on 16 vCPUs (AMD EPYC).", "HSE06 single point with a core hole, in VASP, from a semilocal warm-up, 4 runs (160 atoms): 1,308 to 2,412 s each on 16 vCPUs (AMD EPYC, Intel Xeon).", "PBEsol single points without a core hole and with each, in VASP, from a semilocal warm-up, 3 runs (160 atoms): 424 to 476 s each on 16 vCPUs (AMD EPYC, Intel Xeon).", "PBEsol single point without a core hole, in VASP, from a semilocal warm-up (160 atoms): 353 s on 16 vCPUs (AMD EPYC)."]}